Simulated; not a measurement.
{"formula": "Cs4(O2)6Cl", "space_group": "Im-3", "property": "a calculation that gave no result", "of": {"calculation": "magnetocrystalline anisotropy", "settings": {"functional": "r2SCAN", "self-consistent": false}}, "method": {"name": "magnetocrystalline anisotropy, for the crystal as relaxed in r²SCAN", "program": "dft"}, "notes": ["The remaining notes are on the crystal's structure and ground state.", "r²SCAN can choose the wrong magnetic order, or give one to a crystal that really has none."], "caution": "The crystal's structure or ground state is in some doubt; see the notes after the results.", "structure": {"cell": {"a": 9.151}, "sites": [["Cs", "8c", 0.25, 0.25, 0.25], ["Cl", "2a", 0, 0, 0], ["O", "24g", 0, 0.1113, 0.4311]], "relaxed_in": "r²SCAN", "starting_structure": "a calculated one from the Alexandria database"}, "ground_state": {"method": "r²SCAN", "program": "dft", "energy_above_hull_meV_per_atom": 56, "magnetic_order": "ferromagnetic", "kind_of_order_is_decided_in_this_method": false}, "notes_on_the_results": {"notes": ["It gave no orbital moments. These values may be far off, even in sign, since it is an insulator in which O's moment isn't that of a d shell. In r²SCAN the spin moments within atomic spheres are O 0.16 μB. The net spin moment gives μ₀M = 0.09 T. Without spin–orbit coupling, and on a rough k-mesh, the gap is about 0.6 eV. The crystal and its order are cubic, so to second order in the coupling no direction is favoured. The fourth-order constant that is left isn't calculated. No orbital moments are given, since they come from second variation, which fails for this crystal. The finest k-mesh has 64 points, with a smearing of 0.05 eV.", "The remaining notes are on the crystal's structure and ground state.", "The magnetic order is undecided, since the lowest states are too close to rank with confidence.", "Where a spin is spread over several atoms, as here, the gap in r²SCAN was typically about half of HSE06's in our tests."]}, "run_times": {"this_calculation": ["r²SCAN single point with force-theorem magnetic anisotropy, stopped by an error (17 atoms, 4×4×4 k-mesh, spin-polarised): 20 s on 16 vCPUs (Intel Xeon).", "r²SCAN single point (17 atoms, 4×4×4 k-mesh, spin-polarised): 17 s on 4 vCPUs (Intel Xeon).", "Together these used 6.5 vCPU-minutes."]}}